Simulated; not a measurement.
{"kind": "the pinning of a ferroelectric domain wall by a point defect", "material": "HfO₂", "phase": "the polar orthorhombic phase (Pca2₁), with its long axis a, its polar and spacer layers of oxygen stacked along b, and its polar axis c. Its non-polar parent is taken as the cubic fluorite", "condition": "a bulk crystal strained across its polar axis, by −1% in both directions, with c relaxed, as in a film", "wall": "180° wall on (010), with the tetragonal pattern kept and the polar layers in register", "domains": "B is A under the operation (−a,b,−c) about a cation's site of the cubic fluorite. The tetragonal pattern is the oxygen columns' alternating shift along a.", "route": "As the wall moves, each oxygen stays within its own tetrahedron of cations.", "defect": "Y in place of Hf, with a charge of −1", "site": "at (0, 0, 0) of the non-polar parent's cell", "method": "Plane-wave PAW DFT at 0 K, with no applied field and no zero-point energy, in our DFT code, whose builds are named with the runs below. The main method is r²SCAN+rVV10, on whose forces the structures were relaxed. The periodic cell has 216 sites and two walls, and is 45 Å long. Its vectors are held at the clean cell's, midway through a step. The defect repeats every 7.3 Å along the wall, one to 53 Å², and every energy is for that area. A uniform background balances its charge, with no correction. Its images make a charged sheet, whose field can attract a wall that is more polarisable than a domain. One wall was put at 4 places, 5.0 Å apart. At each, the defect began on its own site, wherever the switching had carried that, and its diffusion wasn't searched. Deep in a domain the defect lies 13.7 Å or more from either wall. Each time DFT relaxed it, the learned potential PET-MAD then relaxed 11 shaken copies, and DFT tried the lowest other forms that it found, and those from the wall's other places, if any. PET-MAD also relaxed up to 8 starts each time with one nearby oxygen moved by about 1 Å. DFT tried up to three low forms from those, and any like forms from the other places, short of a hop, which lowered 1 of the 6 structures, by up to 0.28 eV. A wall's stated distance leaves out any slide or lean of under a fifth of a step. At its lowest place, the host's moves and any empty site count from a clean cell whose wall lies only about there, which can shift them by 0.1 Å or more. A climbing elastic band joins each place to the next. It began on the clean wall's path, and on another too where PET-MAD found a lower one from other orders of the moving rows. The values in r²SCAN, PBEsol, LDA and HSE06 are single points on the main method's structures, stretched to each one's own lattice, which tend to agree better than separate relaxations would. At this wall the LDA can favour the form halfway through a step, where it usually has no point. So its barriers, which count from a band's ends, can lie far under its highest climbs, as they did by 21 to 69% in three alloys that are rich in Zr. Our DFT code's energies are on a shifted 2×2×1 k-mesh, at a cutoff of 540 eV (510 in HSE06). Its search for lower electronic states was on for each of those points, which were closed shells, without spin.", "numerical_checks": "For 55 cases in AlN, GaN and ZnO, a cell of 1.5 or 2 times the area, with longer columns, changed 54 bindings by 0.012 eV on average (7% of their mean size, and 0.15 eV at most, though some under 0.04 eV rose by half or more), and one by 0.22 eV, or 46% (GaN's N vacancy with a charge of +3, which took another form in the wider cell). But the barrier through the defect, less the clean wall's, fell in 46 of the 47 that have one, on average by about 100% of its mean size, and in nine enough to change its sign. For three defects in PbTiO₃, at 2.25 times the area, those two changes were 27% and 87%. For six at HfO₂'s Pbca wall, at twice the area, they were 7% and 104%, and for a charged vacancy the second changed sign. At another of HfO₂'s (010) walls three bindings fell by 8 to 38%, most for a charged vacancy that had held the wall partway through a step. So barriers, and such bindings, hold only for the cell that is named. Other walls of fluorites, and the niobates, hadn't been compared so. In 16 cases VASP's bindings on the same structures differed by 4% on average. Three times as many shaken copies changed none of 15 defects in AlN, HfO₂ and PbTiO₃ by over 1 meV, but shakes can miss a lower form altogether. Only fluorites can have had such starts, and the method says if they did. ", "series": ["The 180° wall on (010), with the tetragonal pattern kept and the polar layers in register, moving so that each oxygen stays within its own tetrahedron of cations, in HfO₂, a bulk crystal strained across its polar axis, by −1% in both directions, with c relaxed, as in a film, with a defect at (0, 0, 0) of the non-polar parent's cell, in a supercell of 216 sites, changing the defect", "The 180° wall on (010), with the tetragonal pattern kept and the polar layers in register, moving so that each oxygen stays within its own tetrahedron of cations, in HfO₂, with Y in place of Hf, with a charge of −1, at (0, 0, 0) of the non-polar parent's cell, changing the biaxial strain"], "lab_check": "No measured wall energy, barrier or binding energy was found for HfO₂ or ZrO₂, so these values are unchecked. Of the first twelve 180° walls calculated in Hf₀.₅Zr₀.₅O₂, the main method's lowest is the one that is locally Pbca, which is the one that has been imaged (PMC8814215). That is a weak test, since earlier calculations agree. A preprint's line scans find more La at two of HfO₂'s walls than in the domains (arXiv:2603.15041), and our mark, set beforehand, was that La paired with a vacancy binds by over 0.05 eV at more than half of the walls. It does so at four of the six that were calculated, one of them by only 0.07 eV, and the other two give no binding, since the vacancy hops. That too is weak, as it tests only a sign, and our rule for telling a hop was settled after those runs.", "doubts": ["Some of these results are doubtful; see the notes after them."], "frame": "The wall lies in the xy plane, with the domain A above it and B below, and a step moves it upwards, so that B grows. From the non-polar parent, A's cations are shifted against its anions towards +x, and B's towards −x, and at a 90° wall both towards +z as well. A row is a line of atoms along x.", "meanings": "The binding energy is how far the lowest of the wall's places lies below the defect deep in the domain that it prefers. It's about zero or negative for a defect that repels the wall. The highest climb is the largest rise from any place to a later one as the wall passes, where steps beyond those calculated are taken to have the clean barrier.", "binding_energy_eV": {"r²SCAN+rVV10": 0.076, "r²SCAN": 0.032, "PBEsol": 0.103, "LDA": 0.239, "HSE06": 0.07}, "energy_deep_in_B_less_that_deep_in_A_eV": {"r²SCAN+rVV10": 0.0, "r²SCAN": 0.001, "PBEsol": 0.0, "LDA": -0.001, "HSE06": 0.002}, "clean_wall's_barrier_eV": {"r²SCAN+rVV10": 0.213, "r²SCAN": 0.235, "PBEsol": 0.182, "LDA": 0.128, "HSE06": 0.193}, "highest_climb_to_pass_the_defect_upwards_and_downwards_eV": {"r²SCAN+rVV10": [0.445, 0.521], "r²SCAN": [0.439, 0.471], "PBEsol": [0.406, 0.51], "LDA": [0.431, 0.634], "HSE06": [0.389, 0.459]}, "agreement": "The methods agree on the sign of the defect's binding energy to the wall, and span 87% of the largest value. The methods agree on the sign of the highest climb to pass the defect, in the harder direction, less the clean wall's barrier, and span 53% of the largest value.", "as_the_wall_passes": {"states": ["defect deep in A", "wall 8.7 Å below the defect", "top of band 1", "wall 1.2 Å below the defect", "top of band 2", "wall 1.2 Å above the defect", "top of band 3", "wall 6.2 Å above the defect", "defect deep in B"], "energies_eV": {"r²SCAN+rVV10": [0.0, 0.012, 0.445, -0.076, 0.036, -0.009, 0.256, -0.037, 0.0], "r²SCAN": [0.0, 0.012, 0.439, -0.015, 0.059, -0.005, 0.262, -0.032, 0.001], "PBEsol": [0.0, 0.01, 0.406, -0.103, 0.023, -0.002, 0.23, -0.037, 0.0], "LDA": [0.0, 0.01, 0.395, -0.24, -0.046, -0.018, 0.192, -0.047, -0.001], "HSE06": [0.0, 0.011, 0.389, -0.07, 0.031, 0.01, 0.235, -0.031, 0.002]}}, "in_r²SCAN+rVV10": {"clean_wall_energy_mJ_per_m2": 465, "single_domain": {"lattice_Å": {"a": 5.179, "b": 4.967, "c": 5.076}, "tensile_stress_GPa": {"a": -5.3, "b": -5.1, "c": 0.0}, "change_of_polarisation_as_the_wall_passes_by_Berry_phases_µC_per_cm2": 114.3}, "deep_in_A": {"Y in place of Hf": {"distances_to_the_nearest_counter_ions_Å": [2.14, 2.21, 2.24, 2.29, 2.29, 2.3, 2.32, 3.17], "Bader_charge": 2.24}, "furthest_move_of_a_host_atom": "O, by 0.18 Å"}, "deep_in_B": {"Y in place of Hf": {"distances_to_the_nearest_counter_ions_Å": [2.14, 2.21, 2.24, 2.29, 2.29, 2.3, 2.32, 3.17], "Bader_charge": 2.24}, "furthest_move_of_a_host_atom": "O, by 0.18 Å"}, "at_the_lowest_of_the_wall's_places": {"Y in place of Hf": {"distances_to_the_nearest_counter_ions_Å": [2.19, 2.23, 2.23, 2.25, 2.36, 2.37, 2.41, 2.43], "Bader_charge": 2.25}, "furthest_move_of_a_host_atom": "O, by 0.20 Å"}}, "from_the_last_filled_level_to_the_first_empty_one_on_the_k-mesh_deep_in_A_deep_in_B_and_at_the_lowest_place_eV": {"about": "The charged sheet bends the bands across this cell, which can narrow these by 1 eV or more, and in a squat cell its images can widen them. So they're neither the crystal's gap nor a lone defect's level.", "r²SCAN+rVV10": [4.73, 4.73, 4.64], "HSE06": [5.81, 5.82, 5.72], "with_the_walls_and_no_defect": {"r²SCAN+rVV10": 5.06, "HSE06": 6.19}}, "structure_in_r²SCAN+rVV10": {"about": "The atoms within 3.9 Å of the defect at the lowest of the wall's places, in Å from it.", "atoms": ["Y 0.000 0.000 0.000", "O -1.361 -1.215 1.206", "O -1.351 1.137 -1.362", "O 1.371 -1.171 -1.318", "O 1.238 1.197 1.446", "O 1.281 -1.570 1.201", "O 1.291 1.506 -1.294", "O -1.398 1.421 1.355", "O -1.294 -1.604 -1.290", "Hf 2.446 -0.171 2.430", "Hf -0.082 -2.527 2.417", "Hf 2.526 -0.005 -2.491", "Hf -0.017 2.552 -2.489", "Hf -2.554 -0.042 -2.487", "O 0.655 -0.749 3.431", "Hf -2.629 -0.176 2.425", "Hf -2.515 2.551 -0.028", "Hf 2.552 2.529 0.033", "Hf -0.082 2.662 2.424", "Hf 0.012 -2.628 -2.476", "Hf -2.524 -2.650 0.033", "Hf 2.561 -2.628 -0.028"]}, "notes_on_the_results": {"doubts": ["At its lowest place the wall is partway through a step. Holding it there costs more for a larger area, so the binding depends on the defects' spacing."]}, "run_times": ["r²SCAN+rVV10 relaxation of the unit cell in our DFT code, with starts or steps proposed by the learned potential PET-MAD, and its Berry phases, 2 runs (12 atoms): 73 to 95 s each on 8 vCPUs (AMD EPYC).", "r²SCAN+rVV10 relaxations and elastic bands of a clean wall in our DFT code, with starts or steps proposed by the learned potential PET-MAD and a rough term for long-range fields (108 atoms): 9,140 s on 16 vCPUs (Intel Xeon).", "r²SCAN+rVV10 single points in our DFT code, with a search for lower electronic states, 3 runs (108 to 216 atoms): 713 to 3,153 s each on 16 vCPUs (AMD EPYC, Intel Xeon).", "r²SCAN+rVV10 relaxations and elastic bands of the clean wall in the defect's cell, in our DFT code, with starts or steps proposed by the learned potential PET-MAD (216 atoms): 5,732 s on 32 vCPUs (Intel Xeon).", "r²SCAN+rVV10 relaxations of the defect with the wall at one place, in our DFT code, with starts or steps proposed by the learned potential PET-MAD, 6 runs (216 atoms): 366 to 893 s each on 16 vCPUs (AMD EPYC, Intel Xeon).", "r²SCAN+rVV10 relaxations in our DFT code, where the defect's forms at the wall's places differed, from each other's, 2 runs (216 atoms): 23 to 3,720 s each on 16 vCPUs (Intel Xeon).", "a search by the learned potential PET-MAD for forms of the defect with one anion moved far, and r²SCAN+rVV10 relaxations in our DFT code of any low ones, 6 runs (216 atoms): 88 to 369 s each on 16 vCPUs (AMD EPYC, Intel Xeon).", "r²SCAN+rVV10 elastic bands of one step of the wall, in our DFT code, with starts or steps proposed by the learned potential PET-MAD, 3 runs (216 atoms): 2,182 to 3,119 s each on 16 vCPUs (Intel Xeon).", "r²SCAN relaxation of the unit cell in our DFT code, with starts or steps proposed by the learned potential PET-MAD, and its Berry phases, 2 runs (12 atoms): 61 to 95 s each on 8 vCPUs (AMD EPYC).", "r²SCAN single points in our DFT code, with a search for lower electronic states, 2 runs (216 atoms): 1,873 to 3,663 s each on 16 vCPUs (AMD EPYC, Intel Xeon).", "PBEsol relaxation of the unit cell in our DFT code, with starts or steps proposed by the learned potential PET-MAD, and its Berry phases, 2 runs (12 atoms): 63 to 70 s each on 8 vCPUs (AMD EPYC).", "PBEsol single points in our DFT code, with a search for lower electronic states, 2 runs (216 atoms): 318 to 696 s each on 16 vCPUs (AMD EPYC, Intel Xeon).", "LDA relaxation of the unit cell in our DFT code, with starts or steps proposed by the learned potential PET-MAD, and its Berry phases, 2 runs (12 atoms): 55 to 97 s each on 8 vCPUs (AMD EPYC).", "LDA single points in our DFT code, with a search for lower electronic states, 2 runs (216 atoms): 647 to 1,158 s each on 16 vCPUs (Intel Xeon).", "HSE06 relaxation of the unit cell in our DFT code, with starts or steps proposed by the learned potential PET-MAD, 2 runs (12 atoms): 63 to 91 s each on 8 vCPUs (AMD EPYC).", "HSE06 single points in our DFT code, with a search for lower electronic states (216 atoms): 6,193 s on 32 vCPUs (Intel Xeon).", "HSE06 single points in our DFT code, with a search for lower electronic states (216 atoms): 312 s on one H100."]}